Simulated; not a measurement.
{"formula": "Cs2RaNb2O7", "space_group": "C2/m", "property": "electric field gradients and quadrupole couplings", "method": {"name": "r²SCAN", "program": "dft", "known_error": "In our tests on 74 crystals, 83 quadrupole couplings of various elements lay typically 10% from the measured ones, and within 25% four times in five, though small ones can be far off."}, "notes": ["The gradients are for atoms at rest. Vzz is the tensor's principal value of largest size. A coupling is the size of eQVzz/h, for the isotope's tabulated quadrupole moment Q (Stone, IAEA, INDC(NDS)-0833, 2021). A site's number counts its element's sites in the structure's order.", "We haven't compared a gradient at Ra with measurement, so the known error doesn't cover it.", "The values leave out spin–orbit coupling.", "The remaining notes are on the crystal's structure and ground state.", "Nearly all the compounds of Ra from which the hull is built are copies of like elements' compounds, so a missing competing phase is likelier than usual.", "The gap in r²SCAN is typically 20 to 30% too narrow, by our tests."], "caution": "Some of these results are doubtful; see the notes after them.", "structure": {"cell": {"a": 5.858, "b": 5.838, "c": 12.284, "beta": 103.51}, "sites": [["Cs", "4i", 0.1933, 0, 0.3816], ["Ra", "2a", 0, 0, 0], ["Nb", "4i", 0.3872, 0, 0.8186], ["O", "2b", 0, 0.5, 0], ["O", "4i", 0.3417, 0, 0.6661], ["O", "8j", 0.1746, 0.2461, 0.8295]], "relaxed_in": "r²SCAN", "starting_structure": "a guess, made by putting other elements into another crystal's structure, with its cell estimated from like compounds, by learned potentials and a fit to DFT's volumes"}, "values": {"sites": {"Cs": {"Vzz_1e21_V_per_m2": 5.43, "asymmetry": 0.03, "isotope": "133Cs", "quadrupole_coupling_size_MHz": 0.45, "highest_NQR_line_MHz": 0.097}, "Ra": {"Vzz_1e21_V_per_m2": 4.62, "asymmetry": 0.02}, "Nb": {"Vzz_1e21_V_per_m2": -11.2, "asymmetry": 0.2, "Vzz_axis": "towards a neighbouring O", "isotope": "93Nb", "quadrupole_coupling_size_MHz": 86.9, "highest_NQR_line_MHz": 14.4}, "O1": {"Vzz_1e21_V_per_m2": 2.79, "asymmetry": 0.18, "isotope": "17O", "quadrupole_coupling_size_MHz": 1.73, "highest_NQR_line_MHz": 0.514}, "O2": {"Vzz_1e21_V_per_m2": -2.1, "asymmetry": 0.32, "isotope": "17O", "quadrupole_coupling_size_MHz": 1.3, "highest_NQR_line_MHz": 0.383}, "O3": {"Vzz_1e21_V_per_m2": -2.76, "asymmetry": 0.98, "isotope": "17O", "quadrupole_coupling_size_MHz": 1.71, "highest_NQR_line_MHz": 0.453}}}, "ground_state": {"method": "r²SCAN", "program": "dft", "energy_above_hull_meV_per_atom": 6, "magnetic_order": "none"}, "notes_on_the_results": {"notes": ["By Löwdin's projections, Nb's d orbitals hold 3.07 electrons, and dxy + dx²−y² − (dxz + dyz)/2 − dz² is −0.14, with z along the axis of Vzz. These counts move charge from anions to cations, so they compare only between sites with like neighbours, and to about 0.03 electron. A positive imbalance makes Vzz more positive, but uneven p orbitals, which aren't counted, often outweigh it.", "Where the asymmetry is near 1, Vzz's sign and axis say little."]}, "run_times": {"this_property": ["r²SCAN single point with electric field gradients (12 atoms, 192 k-points): 39 s on 4 vCPUs (Intel Xeon).", "r²SCAN single point (12 atoms, 192 k-points): 46 s on 4 vCPUs (Intel Xeon).", "Together these used 5.7 vCPU-minutes."]}}